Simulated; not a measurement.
{"formula": "CsAgPu2S4", "space_group": "Cmcm", "property": "effective masses", "method": {"name": "r²SCAN+rVV10 without spin–orbit coupling or phonons, as the bare bands' conductivity masses, averaged over each edge's carriers at 300 K", "program": "The DFT code and BoltzTraP2 26.3.1", "known_error": "We have no test on magnets or on bands as narrow as its electrons', whose masses depend strongly on the functional, and whose real carriers often hop as small polarons."}, "notes": ["A carrier's mass is the harmonic mean over directions.", "The distance to the next band is the least at one k-point, among the states within 0.1 eV of the edge.", "A density-of-states mass is that of one band with both spins which would hold as many carriers.", "The moments are held in their order, which a real crystal may have lost at 300 K. Another order, even of nearly the same energy, can halve or double a heavy mass.", "In reality an actinide's 5f bands are much changed by spin–orbit coupling and by correlation, which are left out, so the figures for any edge that is made of them are only a rough guide.", "Coordinates of k are in the reciprocal axes of the conventional cell.", "The remaining notes are on the crystal's structure and ground state.", "A partly filled 5f shell has several states in r²SCAN, and a calculation can end in one that is up to 0.1 eV per atom above the lowest, with another gap and another ranking of the magnetic orders.", "r²SCAN puts the filled 5f levels of plutonium too high and the empty ones too low, so the real gap may be much wider than r²SCAN's.", "The ground state's two gaps alone don't show whether spin–orbit coupling has inverted the bands.", "r²SCAN+rVV10 can choose the wrong magnetic order, or give one to a crystal that really has none."], "caution": "Some of these results are doubtful; see the notes after them.", "structure": {"cell": {"a": 4.152, "b": 14.231, "c": 14.22}, "sites": [["Cs", "4c", 0, 0.1137, 0.25], ["Ag", "4c", 0, 0.8348, 0.25], ["Pu", "8f", 0, 0.37, 0.0609], ["S", "4a", 0, 0, 0], ["S", "4c", 0, 0.4323, 0.25], ["S", "8f", 0, 0.2554, 0.599]], "relaxed_in": "r²SCAN+rVV10", "starting_structure": "a calculated one from the Alexandria database"}, "values": {"electron_mass_mₑ": 6.5, "electron_masses_by_direction_mₑ": {"along a": 4.1, "along c": 8.7, "along b": 9.7}, "electron_density_of_states_mass_mₑ": 5.4, "effective_density_of_conduction_states_at_300_K_per_cm3": 3.1e+20, "conduction_bottom_at": "zone-boundary point k = (0, 1, 0)", "distance_to_the_next_conduction_band_of_its_spin_eV": 0.0, "distance_to_the_conduction_bottom_of_the_other_spin_eV": 0.96, "hole_mass_mₑ": 0.66, "hole_masses_by_direction_mₑ": {"along b": 0.54, "along c": 0.69, "along a": 0.82}, "hole_density_of_states_mass_mₑ": 0.37, "effective_density_of_valence_states_at_300_K_per_cm3": 5.7e+18, "valence_top_at": "Γ", "distance_to_the_next_valence_band_of_its_spin_eV": 0.21, "distance_to_the_valence_top_of_the_other_spin_eV": 1.26}, "ground_state": {"method": "r²SCAN+rVV10", "program": "dft", "energy_above_hull_meV_per_atom": 21, "magnetic_order": "ferromagnetic", "kind_of_order_is_decided_in_this_method": false}, "notes_on_the_results": {"notes": ["The gap of these bands, 0.16 eV, is well under HSE06's, 1.24, so their edges may be other states than the real ones, or have other shapes.", "The remaining notes are on the crystal's structure and ground state.", "The ground state's moments on plutonium are the spins alone, without the orbital moments that spin–orbit coupling brings. The real moments on plutonium, and their order, may be quite different, or they may vanish.", "The magnetic order is undecided, since the lowest states are too close to rank with confidence.", "The gap depends on the order: in r²SCAN+rVV10 and on the same k-points, another state, with opposed spins and no net moment, has a gap that is 0.41 eV wider."]}, "run_times": {"this_property": ["r²SCAN+rVV10 single point with band energies, 7 runs (16 atoms, 96 k-points, spin-polarised): from 79 s (bands at 40 k-points) to 4.3 min (bands at 320 k-points) on 16 vCPUs, summing to 20 min.", "BoltzTraP2, band interpolation and Boltzmann transport (16 atoms, 12 bands, 581 irreducible k-points): 22 s on 4 vCPUs (Intel Xeon).", "Together these used 5.3 vCPU-hours."]}}